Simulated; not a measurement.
{"formula": "Rb2YBiO4", "space_group": "P2/m", "property": "refractive index and optical absorption", "method": {"name": "r²SCAN by independent particles, moved to HSE06's gap, without excitons, local fields, phonons or spin–orbit coupling", "program": "dft", "known_error": "In our tests on 54 crystals with direct gaps over 1.2 eV, it missed the refractive index measured below the gap by 3% on average, while Abbe numbers were about a quarter too high, and absorption near the edge was often only half the measured."}, "notes": ["If p, d or f levels of Bi form a band edge, spin–orbit coupling mixes them, which can brighten a weak or forbidden transition, though not one that parity forbids, and can shrink the spread between polarisations.", "The onsets share the error of HSE06's gap. In our tests on 56 compounds of Tl, Pb or Bi, HSE06 without spin–orbit coupling missed the measured gap by 0.5 eV on average, and was usually too wide.", "Coordinates of k are in the reciprocal axes of the conventional cell.", "The remaining notes are on the crystal's structure and ground state.", "With spin–orbit coupling a gap in r²SCAN is usually too narrow, so it needn't be nearer the real one than the gap without."], "caution": "Some of these results are doubtful; see the notes after them.", "values": {"refractive_index_at_long_wavelengths": 2.06, "electronic_permittivity": 4.23, "refractive_index_at_589_nm": 2.13, "refractive_index_at_589_nm_by_polarisation": {"perpendicular to the ab plane": 2.04, "along b": 2.15, "along a": 2.18}, "birefringence_at_long_wavelengths": 0.133, "birefringence_at_589_nm": 0.142, "abbe_number": 20, "onset_of_direct_absorption_at_1_per_μm_eV": 3.45, "onset_above_band_gap_eV": 0.58, "onset_of_direct_absorption_at_10_per_μm_eV": 4.38, "direct_absorption_at_589_nm_per_μm": 0, "efficiency_of_an_ideal_solar_cell_0.5_μm_thick_by_direct_absorption_percent": 1.1}, "structure": {"cell": {"a": 6.168, "b": 3.542, "c": 6.824, "beta": 107.34}, "sites": [["Rb", "1a", 0, 0, 0], ["Rb", "1e", 0.5, 0.5, 0], ["Y", "1f", 0, 0.5, 0.5], ["Bi", "1g", 0.5, 0, 0.5], ["O", "2m", 0.215, 0, 0.6794], ["O", "2n", 0.2575, 0.5, 0.3136]], "relaxed_in": "r²SCAN", "starting_structure": "a calculated one from the Alexandria database"}, "ground_state": {"method": "r²SCAN", "program": "dft", "energy_above_hull_meV_per_atom": 69, "magnetic_order": "none"}, "notes_on_the_results": {"notes": ["Every transition is moved up by 0.64 eV, which makes the least direct gap 3.41 eV, as in HSE06. The band gap in HSE06 is 2.87 eV, and without phonons nothing is absorbed between the two.", "The transition across r²SCAN's least direct gap, at the zone-boundary point k = (0.5, 0, 0), is weak: its Kane energy 2|p|²/m is 0.88 eV, as a mean over polarisations. The first transition at that point whose mean Kane energy is 1 eV or more lies 1.11 eV higher.", "Some polarisation reaches 1 per μm at 3.41 eV, and at 4.37 eV all of them do, a spread of 0.96 eV. The first polarisation lies at 42° from a and the last nearly perpendicular to the bc plane, 32° apart.", "Up to 10 eV, the mean ε₂, smoothed by 0.1 eV, has a peak of 6.0 at 6.7 eV.", "Sunlight (AM1.5G) offers 2.6 mA/cm² above the band gap of 2.87 eV, of which a film 500 nm thick on a mirror, with no reflection at its front, absorbs 0.5 by direct transitions. With only the radiative loss of a perfect absorber with that gap, a film's efficiency would be 1.1%. With so indirect a gap a real film also absorbs with a phonon's help, as silicon does, and could be far more efficient.", "Spin–orbit coupling, which is left out, narrows the least direct gap by 0.45 eV, and may move the onsets by as much. A solar cell's efficiency could be far from this one.", "The remaining notes are on the crystal's structure and ground state.", "Without spin–orbit coupling, a wide gap in r²SCAN of an oxide of Bi is typically within about 10% of the measured edge of absorption."]}, "run_times": {"this_property": ["HSE06 single point with band energies (8 atoms, 72 k-points, bands at 4 k-points): 18 s on 16 vCPUs (Intel Xeon).", "r²SCAN single point with independent-particle optics (8 atoms, 120 k-points, 60-point k-mesh for the optics, 68 bands, k·p interpolation between the k-points): 37 s on 4 vCPUs (Intel Xeon).", "r²SCAN single point with independent-particle optics (8 atoms, 120 k-points, 1 k-point for the optics, 20 empty bands): 17 s on 4 vCPUs (Intel Xeon).", "Together these used 8.4 vCPU-minutes."]}}